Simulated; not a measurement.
{"formula": "Na3ReF8", "space_group": "I4/mmm", "property": "band gap", "method": {"name": "HSE06, without phonons or spin–orbit coupling", "program": "dft", "known_error": "In our one test on a magnet of a 4d or 5d metal HSE06's gap was about 2 eV wider than the measured one, and in 44 magnetic insulators of 3d metals it missed by 0.7 eV on average."}, "notes": ["Whether the gap is direct is judged in the zone of the magnetic cell, which is twice as large as the crystal's primitive cell and folds its bands.", "Excitations within a partly filled d shell can absorb light far below this gap.", "Spin–orbit coupling, which is left out, may change this gap.", "The remaining notes are on the crystal's structure and ground state.", "The magnetic orders were compared without spin–orbit coupling, which is strong on Re, and can change which is lowest.", "r²SCAN can choose the wrong magnetic order, or give one to a crystal that really has none."], "values": {"band_gap_eV": 3.91, "gap_type": "indirect, but nearly direct", "least_direct_gap_eV": 3.92, "band_gap_with_spin_orbit_eV": null}, "structure": {"cell": {"a": 5.242, "c": 10.365}, "sites": [["Na", "2a", 0, 0, 0], ["Na", "4d", 0, 0.5, 0.25], ["Re", "2b", 0, 0, 0.5], ["F", "16m", 0.2216, 0.2216, 0.3878]], "relaxed_in": "r²SCAN", "starting_structure": "a calculated one, made by putting other elements into a structure from the Materials Project or the Crystallography Open Database and relaxing it with the learned potential PET-OMat"}, "ground_state": {"method": "r²SCAN", "program": "dft", "energy_above_hull_meV_per_atom": 6, "band_gap_eV": 2.44, "band_gap_with_spin_orbit_eV": 2.33, "magnetic_order": "antiferromagnetic"}, "notes_on_the_results": {"notes": ["HSE06 with spin–orbit coupling isn't set up here for magnets. The change that the coupling makes in r²SCAN would leave a gap of 3.80 eV, but what it does to this partly filled shell there needn't hold in HSE06."]}, "run_times": {"this_property": ["HSE06 single point with band energies (24 atoms, 36 k-points, bands at 3 k-points, spin-polarised): 59 s on 16 vCPUs (Intel Xeon)."]}}